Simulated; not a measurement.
{"film": "amorphous In–Zn oxide (In:Zn = 1:5)", "defect": "an oxygen vacancy", "method": "Plane-wave PAW DFT in VASP 6.6.1, with the potentials In_d, Ga_d_GW, Zn, O and H, at 450 eV, in a periodic amorphous cell of about 72 metal atoms, made self-consistent at the one k-point (¼, ¼, ¼). Each run begins with a rough one in PBEsol, which in a charged cell gives a BRMIX warning, as it starts from neutral atoms. Every run is a single point at a structure that r²SCAN relaxed in our DFT code, in a cell that a learned potential had quenched. A defect's structure is a minimum from a search about one site. It needn't be the lowest there, nor its charge the stable one. The cell has one defect for about 100 O, and a uniform background cancels any charge. Its O are matched to the perfect film's by the least movement, which also names any vacant site, and a distance from the defect is from the nearest of that site and its H. r²SCAN and LAK are meta-GGAs, and HSE06 is a screened hybrid. A shift is a core electron's binding energy, as XPS sees it, less its element's mean in the perfect cell. An initial-state shift has no hole, and is that of the depth of r²SCAN's 1s level, for the metals too. A shift with the hole comes from the cost in total energy of taking an electron from one atom's O 1s, In 3d, Ga 2p or Zn 2p shell and out of the cell, while the valence electrons relax, without spin, and the atoms and the other core electrons are held. That cost less the 1s level's depth is set against its mean over eight O, or two atoms of that metal, drawn at random from the perfect cell, and the difference is added to the initial-state shift. A defect's cell is aligned with the perfect one on the levels of the half of the atoms that lie furthest from the defect. The atoms described are any hydroxyl's O, the nearest metal to any H on metal and, where electrons are trapped, the nearby metal or pair of metals whose spheres gain most s electrons in r²SCAN. Beside an H, those must also match the metals that hold the electrons in our DFT code. If that leaves no O or no metal, the most changed one is added, which is that within 4 Å whose 1s level the defect moves most, up or down. In, Ga and Zn count as bonded to O within 2.65, 2.35 and 2.5 Å, and to H within 2.45, 2.2 and 2.25, and H to O within 1.3.", "film's_making": "The film is modelled by 6 cubic, periodic and stoichiometric cells of 150 atoms, with no surface and no hydrogen of their own. A learned potential cooled each from a melt, at 30 K/ps from 1,900 to 700 K, at no pressure. Most compositions were cooled more slowly, but those like this one then tend to crystallise. 2 more of this film's cells were dropped for beginning to crystallise. r²SCAN relaxed the cells to zero pressure, though a cube keeps a shear stress of about 1 GPa, and aged them: it put a vacancy (neutral, and +2) or a proton at each O, or a hydride beside each metal atom, relaxed, undid that and relaxed again, and kept any form that was over 0.04 eV lower with no O–O or metal–metal bond. A wider search can still find lower ones. A sputtered or ALD film isn't made so, and its structure may differ.", "known_errors": "An initial-state shift can have the wrong sign beside a defect: in our first 450 or so defects, r²SCAN's hole added 0.4 to 1.0 eV at a hydroxyl, and took 0.3 to 1.0 eV from a metal with trapped electrons, 0.2 ± 0.1 from a hydride's metal and 0.1 ± 0.2 from an O beside a vacancy. Beside a charged defect that was alone, with no free carriers, the shifts would be roughly 0.2 eV higher for each positive charge and lower for each negative one, which can be 100% of them, and that isn't added. The few drawn atoms leave the zero of the shifts with a hole unsure by about 0.04 eV, or 8% of a shift of 0.5 eV. In five defects' cells, a cutoff of 600 eV or four k-points moved r²SCAN's shifts by at most 0.01 eV, or 2% of their mean size. Between gases, such shifts were within about 5% of those of PySCF with all electrons, though each metal had only two or three gases. No larger cell was tried, and no second code has repeated a film.", "lab_check": "Against hydroxyls' measured O 1s shifts in eight crystalline hydroxides and oxyhydroxides, r²SCAN's were 14% (0.16 eV) off on average, mostly too small, which passes our bar of 25%. LAK's and HSE06's were 12% off. In amorphous InGaZnO₄, ZnGa₂O₄ and ZnAl₂O₄, seven separations of O 1s from a metal's line, less the same in that metal's own oxide, were 92% (0.23 eV) off in r²SCAN, which misses that bar, though the sources themselves scatter by 0.1 to 0.3 eV. The shifts of metal–metal bonds in GaSe and InSe had the right sign and were 33% too small, but are too few for a test. No shift at a vacancy or a hydride was checked.", "series": "XPS shifts: oxygen vacancies in amorphous In–Zn oxide (In:Zn = 1:5)", "cell": {"name": "cell 4, site 113", "atoms_with_no_defect": "In12 Zn60 O78", "side_Å": 12.29, "film's_density_g/cm³": 5.92}, "charge": "+2", "metals_about_the_vacant_site_in_the_perfect_film": "Zn4", "atoms_within_4_Å_of_the_defect_or_described_below,_by_their_numbers_in_this_cell,_xyz_in_Å": "the vacant site: 0.00 0.00 0.00; O 108: 1.97 -0.84 0.55; Zn 34: 1.79 1.00 0.82; Zn 46: 0.00 -0.09 -2.24; O 112: -2.17 -0.37 -0.57; Zn 70: -1.64 1.54 -0.59; Zn 39: -1.93 -1.36 1.02; O 73: -1.40 -0.12 2.50; In 2: 0.45 -1.22 2.57; O 100: -0.56 -2.73 1.03; O 124: 1.22 0.82 2.65; O 128: -0.98 1.65 -2.37; O 102: -1.29 2.66 0.96; O 137: -0.76 -1.82 -2.41; O 145: 1.71 0.60 -2.60; O 130: 1.67 2.72 0.11; Zn 40: 2.32 -2.21 -0.85; Zn 63: -0.52 -3.24 -1.05; Zn 31: 2.34 2.13 -1.62; In 10: -0.66 2.00 2.91; Zn 69: -2.72 -1.47 -2.13", "atoms": [{"line": "O 1s of atom 102", "is": "the most changed O within 4 Å", "neighbours_(and_how_many_O_each_metal_has)": "Zn at 1.94 Å (4 O), Zn at 1.99 Å (4 O), Zn at 2.10 Å (5 O), In at 2.15 Å (6 O)", "from_the_defect_Å": 3.1, "in_the_perfect_film": "Zn at 1.91 Å (4 O), Zn at 1.92 Å (4 O), Zn at 2.10 Å (5 O), In at 2.18 Å (6 O)", "moved_from_there_Å": 0.21, "initial-state_shift_in_r²SCAN_eV": -0.1, "of_which_the_change_from_the_perfect_film_eV": -0.34, "shift_with_the_hole_eV": {"r²SCAN": -0.17, "LAK": -0.15, "HSE06": -0.17}}, {"line": "Zn 2p of atom 34", "is": "the most changed metal within 4 Å", "neighbours": "O at 1.86, 1.87 and 1.92 Å; nearest metal Zn at 2.75 Å", "from_the_defect_Å": 2.21, "in_the_perfect_film": "O at 1.93, 1.94, 1.97 and 2.01 Å; nearest metal Zn at 2.73 Å", "moved_from_there_Å": 0.29, "initial-state_shift_in_r²SCAN_eV": 0.91, "of_which_the_change_from_the_perfect_film_eV": 1.11, "shift_with_the_hole_eV": {"r²SCAN": 0.68, "LAK": 0.66, "HSE06": 0.76}}], "other_atoms_within_4_Å": {"columns": "the atom (and its neighbours), its distance from the defect in Å, its initial-state shift in r²SCAN, and the change in that from the perfect film, in eV", "rows": ["O 108 (InZn3, was Zn4) 2.21 0.21 0.14", "Zn 46 (3 O, was 4 O) 2.24 0.72 0.67", "O 112 (Zn4) 2.27 -0.18 -0.01", "Zn 70 (4 O) 2.33 -0.09 0.02", "Zn 39 (4 O, was 5 O) 2.57 0.14 0.13", "O 73 (In2Zn2) 2.86 0.01 0.05", "In 2 (6 O, was 5 O) 2.88 0.25 -0.06", "O 100 (In2Zn2) 2.97 0.69 0.12", "O 124 (In2Zn2) 3.03 0.01 0.06", "O 128 (Zn4) 3.05 -0.09 0.26", "O 137 (Zn4) 3.12 0.35 0.03", "O 145 (InZn3) 3.16 0.02 0.06", "O 130 (Zn4) 3.19 0.45 0.17", "Zn 40 (4 O) 3.32 0.01 -0.20", "Zn 63 (4 O) 3.45 -0.03 -0.25", "Zn 31 (4 O) 3.56 0.12 -0.02", "In 10 (6 O) 3.59 -0.47 -0.19", "Zn 69 (4 O) 3.75 -0.13 0.03"]}, "initial-state_shifts_in_r²SCAN_of_the_cell's_77_O": {"mean_change_from_the_perfect_film_of_the_10_within_4_Å_eV": 0.05, "greatest_eV": {"here": 0.69, "at_the_same_sites_in_the_perfect_film": 0.67}, "number_over_+0.8_eV": {"here": 0, "at_the_same_sites_in_the_perfect_film": 0}}, "rough_addition_to_the_shifts_beside_the_defect_if_it_were_alone,_with_no_background_or_free_carriers,_as_a_point_charge_in_the_film's_calculated_static_permittivity_eV": 0.45, "mean_seconds_for_one_hole_on_16_vCPUs,_with_the_last_two_starting_from_r²SCAN's_orbitals": {"the start in PBEsol": 147, "r²SCAN": 252, "LAK": 298, "HSE06": 1804}, "run_times": ["r²SCAN ground state, with core levels and field gradients, in VASP, 2 runs (149 to 150 atoms): 481 to 566 s each on 16 vCPUs (AMD EPYC).", "single points with a core hole in r²SCAN, then LAK, then HSE06, in VASP, 2 runs (149 atoms): 1,822 to 3,183 s each on 16 vCPUs (AMD EPYC).", "LAK ground state, with core levels and field gradients, in VASP (149 atoms): 727 s on 16 vCPUs (Intel Xeon).", "HSE06 ground state, with core levels and field gradients, in VASP (149 atoms): 2,802 s on 16 vCPUs (AMD EPYC)."]}